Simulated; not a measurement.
{"formula": "K2ZnSi4O10", "space_group": "P2_12_12_1", "property": "electric field gradients and quadrupole couplings", "method": {"name": "r²SCAN", "program": "dft", "known_error": "In our tests on 74 crystals, 83 quadrupole couplings of various elements lay typically 10% from the measured ones, and within 25% four times in five, though small ones can be far off."}, "notes": ["The gradients are for atoms at rest. Vzz is the tensor's principal value of largest size. A coupling is the size of eQVzz/h, for the isotope's tabulated quadrupole moment Q (Stone, IAEA, INDC(NDS)-0833, 2021). A site's number counts its element's sites in the structure's order.", "The remaining notes are on the crystal's structure and ground state.", "The gap in r²SCAN is typically 20 to 30% too narrow, by our tests."], "caution": "Some of these results are doubtful; see the notes after them.", "values": {"sites": {"K1": {"Vzz_1e21_V_per_m2": 1.1, "asymmetry": 0.64, "isotope": "39K", "quadrupole_coupling_size_MHz": 1.6, "highest_NQR_line_MHz": 0.855}, "K2": {"Vzz_1e21_V_per_m2": -1.31, "asymmetry": 0.81, "isotope": "39K", "quadrupole_coupling_size_MHz": 1.9, "highest_NQR_line_MHz": 1.05}, "Zn": {"Vzz_1e21_V_per_m2": 2.95, "asymmetry": 0.25, "Vzz_axis": "at 83° to its shortest bond (to O)", "isotope": "67Zn", "quadrupole_coupling_size_MHz": 8.69, "highest_NQR_line_MHz": 2.58}, "Si1": {"Vzz_1e21_V_per_m2": -3.05, "asymmetry": 0.21}, "Si2": {"Vzz_1e21_V_per_m2": -2.91, "asymmetry": 0.22}, "Si3": {"Vzz_1e21_V_per_m2": -2.87, "asymmetry": 0.32}, "Si4": {"Vzz_1e21_V_per_m2": -3.05, "asymmetry": 0.12}, "O1": {"Vzz_1e21_V_per_m2": 8.05, "asymmetry": 0.26, "isotope": "17O", "quadrupole_coupling_size_MHz": 4.98, "highest_NQR_line_MHz": 1.48}, "O2": {"Vzz_1e21_V_per_m2": 5.22, "asymmetry": 0.67, "isotope": "17O", "quadrupole_coupling_size_MHz": 3.23, "highest_NQR_line_MHz": 0.904}, "O3": {"Vzz_1e21_V_per_m2": 7.74, "asymmetry": 0.38, "isotope": "17O", "quadrupole_coupling_size_MHz": 4.79, "highest_NQR_line_MHz": 1.4}, "O4": {"Vzz_1e21_V_per_m2": 5.56, "asymmetry": 0.54, "isotope": "17O", "quadrupole_coupling_size_MHz": 3.44, "highest_NQR_line_MHz": 0.982}, "O5": {"Vzz_1e21_V_per_m2": 7.53, "asymmetry": 0.54, "isotope": "17O", "quadrupole_coupling_size_MHz": 4.66, "highest_NQR_line_MHz": 1.33}, "O6": {"Vzz_1e21_V_per_m2": 8.15, "asymmetry": 0.33, "isotope": "17O", "quadrupole_coupling_size_MHz": 5.04, "highest_NQR_line_MHz": 1.48}, "O7": {"Vzz_1e21_V_per_m2": 8.88, "asymmetry": 0.1, "isotope": "17O", "quadrupole_coupling_size_MHz": 5.5, "highest_NQR_line_MHz": 1.65}, "O8": {"Vzz_1e21_V_per_m2": 8.55, "asymmetry": 0.3, "isotope": "17O", "quadrupole_coupling_size_MHz": 5.29, "highest_NQR_line_MHz": 1.56}, "O9": {"Vzz_1e21_V_per_m2": 5.7, "asymmetry": 0.44, "isotope": "17O", "quadrupole_coupling_size_MHz": 3.53, "highest_NQR_line_MHz": 1.02}, "O10": {"Vzz_1e21_V_per_m2": 4.55, "asymmetry": 0.8, "isotope": "17O", "quadrupole_coupling_size_MHz": 2.81, "highest_NQR_line_MHz": 0.77}}}, "structure": {"cell": {"a": 7.066, "b": 10.053, "c": 14.055}, "sites": [["K", "4a", 0.0142, 0.1742, 0.1], ["K", "4a", 0.233, 0.4032, 0.62], ["Zn", "4a", 0.0174, 0.1951, 0.8557], ["Si", "4a", 0.0319, 0.9833, 0.5796], ["Si", "4a", 0.1738, 0.9005, 0.2285], ["Si", "4a", 0.2348, 0.0598, 0.402], ["Si", "4a", 0.2369, 0.3437, 0.3196], ["O", "4a", 0.0086, 0.3605, 0.3363], ["O", "4a", 0.0256, 0.831, 0.5501], ["O", "4a", 0.0821, 0.0792, 0.4886], ["O", "4a", 0.0911, 0.0338, 0.9273], ["O", "4a", 0.1051, 0.0021, 0.3133], ["O", "4a", 0.1729, 0.5331, 0.8808], ["O", "4a", 0.1918, 0.0082, 0.6609], ["O", "4a", 0.1923, 0.7919, 0.8729], ["O", "4a", 0.2161, 0.6525, 0.7092], ["O", "4a", 0.2272, 0.2299, 0.7688]], "relaxed_in": "r²SCAN", "starting_structure": "a measured one from the Crystallography Open Database"}, "ground_state": {"method": "r²SCAN", "program": "dft", "energy_above_hull_meV_per_atom": 0, "magnetic_order": "none"}, "notes_on_the_results": {"notes": ["Where the asymmetry is near 1, Vzz's sign and axis say little."]}, "run_times": {"this_property": ["r²SCAN single point with electric field gradients (68 atoms, 54 k-points): 45 s on 16 vCPUs (AMD EPYC)."]}}